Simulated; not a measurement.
{"series": "Capture at the levels of Ca_Al–Ga_Al in α-Al₂O₃", "what_changes": "the charge", "about": "These values are gathered from the members' own records, and the series may have further members that aren't given here. A pair of members is compared in the methods that have both. The methods disagree on it if two put it in opposite orders, each by more than any stated margin, and it's otherwise too close to tell if one is within that margin. Signs are counted likewise. A percentage is null where the mean size is within the margin. Agreement between methods doesn't show that they're right.", "quantities": [{"quantity": "the level above the valence band, in eV", "methods_and_checks": ["DFT, in supercells of 120 to 224 sites, with the screened hybrid HSE06, r²SCAN with 1/ε∞ of exact exchange (DD-r²SCAN), the middle-range hybrid HISS and plain r²SCAN. Each has its own band edges and its own curves, along the line between the two charges' minima. A small v is a vacancy. HSE06's levels passed their lab check, missing 55 measured ones, mostly in Si, Ge and GaN, by 0.13 eV on average (10% of the gap), while HISS's and r²SCAN's failed it. HSE06's differences within a host missed by 0.14 eV, nearly their own mean size, its only three in oxides were about 0.4 eV too shallow, and no gate oxide or silicon nitride was checked."], "members": [{"member": "(+2/+1)", "note": "Its own record has further notes. It's outside the gap in r²SCAN. The search for starts, in HSE06 or r²SCAN, met a state well under its own lowest Ca_Al–Ga_Al(+2), at this charge or another, in which the host had rearranged further or another defect had formed. That state wasn't taken as a start. The search for starts, in HSE06 or r²SCAN, met a state well under its own lowest Ca_Al–Ga_Al(+1), at this charge or another, in which the host had rearranged further or another defect had formed. That state wasn't taken as a start.", "HSE06": 0.33, "DD-r²SCAN": 1.32, "HISS": 0.76, "r²SCAN": -0.23}, {"member": "(+1/0)", "note": "Its own record has further notes. The search for starts, in HSE06 or r²SCAN, met a state well under its own lowest Ca_Al–Ga_Al(+1), at this charge or another, in which the host had rearranged further or another defect had formed. That state wasn't taken as a start.", "HSE06": 0.63, "DD-r²SCAN": 1.6, "HISS": 1.06, "r²SCAN": 0.08}, {"member": "(0/-1)", "note": "Its own record has further notes.", "HSE06": 1.06, "DD-r²SCAN": 2.03, "HISS": 1.5, "r²SCAN": 0.48}, {"member": "(-2/-3)", "note": "-2 is never the stable charge. Its own record has further notes.", "HSE06": 7.41, "DD-r²SCAN": 8.65, "HISS": 8.14, "r²SCAN": 6.68}], "agreement": {"margin": 0.03, "all methods": {"on_each_member's_sign": {"agree": 3}, "on_each_pair's_order": {"agree": 6, "disagree": 0}}, "DD-r²SCAN against HSE06": {"on_each_member's_sign": {"agree": 4, "disagree": 0}, "on_each_pair's_order": {"agree": 6, "disagree": 0}, "mean_difference": 1.04, "mean_absolute_difference_as_percent_of_the_mean_size": 44.2, "mean_absolute_difference_in_changes_between_members_as_percent_of_their_mean_size": 3.8}, "HISS against HSE06": {"on_each_member's_sign": {"agree": 4, "disagree": 0}, "on_each_pair's_order": {"agree": 6, "disagree": 0}, "mean_difference": 0.508, "mean_absolute_difference_as_percent_of_the_mean_size": 21.5, "mean_absolute_difference_in_changes_between_members_as_percent_of_their_mean_size": 4.2}, "r²SCAN against HSE06": {"on_each_member's_sign": {"agree": 3}, "on_each_pair's_order": {"agree": 6, "disagree": 0}, "mean_difference": -0.605, "mean_absolute_difference_as_percent_of_the_mean_size": 25.7, "mean_absolute_difference_in_changes_between_members_as_percent_of_their_mean_size": 2.6}}}, {"quantity": "the mean of the two charges' relaxation energies, in eV", "methods_and_checks": ["DFT, in supercells of 120 to 224 sites, with the screened hybrid HSE06, r²SCAN with 1/ε∞ of exact exchange (DD-r²SCAN), the middle-range hybrid HISS and plain r²SCAN. Each has its own band edges and its own curves, along the line between the two charges' minima. A small v is a vacancy. These missed their lab check: 20 in HSE06, mostly in GaN, were too large by 0.17 eV on average (53% of their mean), as an offset and not a factor, though changes within a host were good to 28%."], "members": [{"member": "(+2/+1)", "note": "Its own record has further notes. HSE06's and r²SCAN's rest on an extended curve.", "HSE06": 1.4, "DD-r²SCAN": 1.67, "HISS": 1.66, "r²SCAN": 0.6}, {"member": "(+1/0)", "note": "Its own record has further notes. HSE06's and r²SCAN's rest on an extended curve.", "HSE06": 1.42, "DD-r²SCAN": 1.66, "HISS": 1.65, "r²SCAN": 0.63}, {"member": "(0/-1)", "note": "Its own record has further notes. HSE06's and r²SCAN's rest on an extended curve.", "HSE06": 1.39, "DD-r²SCAN": 1.63, "HISS": 1.61, "r²SCAN": 0.87}, {"member": "(-2/-3)", "note": "-2 is never the stable charge. Its own record has further notes. r²SCAN's rests on an extended curve.", "HSE06": 1.68, "DD-r²SCAN": 1.83, "HISS": 1.87, "r²SCAN": 1.63}], "agreement": {"margin": 0.03, "all methods": {"on_each_member's_sign": {"agree": 4, "disagree": 0}, "on_each_pair's_order": {"agree": 3}}, "DD-r²SCAN against HSE06": {"on_each_member's_sign": {"agree": 4, "disagree": 0}, "on_each_pair's_order": {"agree": 3, "disagree": 0, "too_close_to_tell": 3}, "mean_difference": 0.225, "mean_absolute_difference_as_percent_of_the_mean_size": 15.3, "mean_absolute_difference_in_changes_between_members_as_percent_of_their_mean_size": 40.4}, "HISS against HSE06": {"on_each_member's_sign": {"agree": 4, "disagree": 0}, "on_each_pair's_order": {"agree": 3, "disagree": 0, "too_close_to_tell": 3}, "mean_difference": 0.225, "mean_absolute_difference_as_percent_of_the_mean_size": 15.3, "mean_absolute_difference_in_changes_between_members_as_percent_of_their_mean_size": 24.7}, "r²SCAN against HSE06": {"on_each_member's_sign": {"agree": 4, "disagree": 0}, "on_each_pair's_order": {"agree": 3, "disagree": 0, "too_close_to_tell": 3}, "mean_difference": -0.54, "mean_absolute_difference_as_percent_of_the_mean_size": 36.7, "mean_absolute_difference_in_changes_between_members_as_percent_of_their_mean_size": 283.1}}}, {"quantity": "the classical barrier to capturing a hole, in eV, where the level is in the gap and the curves give one under 2.5", "methods_and_checks": ["DFT, in supercells of 120 to 224 sites, with the screened hybrid HSE06, r²SCAN with 1/ε∞ of exact exchange (DD-r²SCAN), the middle-range hybrid HISS and plain r²SCAN. Each has its own band edges and its own curves, along the line between the two charges' minima. A small v is a vacancy. These missed their lab check: half of 16 in HSE06 were 0.12 to 2.3 eV where the measured activation energy is under 0.09, so a high one doesn't show that the real capture is slow."], "members": [{"member": "(+2/+1)", "note": "Its own record has further notes. HSE06's, DD-r²SCAN's and HISS's rest on an extended curve.", "DD-r²SCAN": 0.01}, {"member": "(+1/0)", "note": "Its own record has further notes. HSE06's, DD-r²SCAN's, HISS's and r²SCAN's rest on an extended curve.", "DD-r²SCAN": 0.01, "HISS": 0.04}, {"member": "(0/-1)", "note": "Its own record has further notes. HSE06's, DD-r²SCAN's, HISS's and r²SCAN's rest on an extended curve.", "HSE06": 0.0, "DD-r²SCAN": 0.05, "HISS": 0.0, "r²SCAN": 0.01}, {"member": "(-2/-3)", "note": "-2 is never the stable charge. Its own record has further notes. HSE06's is over 2.5."}]}]}